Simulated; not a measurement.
{"material": "amorphous SiO₂/largely crystalline HfO₂ with an oxide layer of 75% Y and 25% Sc", "family": "dipole layers between amorphous silica and largely crystalline hafnia", "design": {"dopant": "Y", "codopant": "Sc", "share": 25}, "added_cations_1e14_per_cm2": {"Sc": 1.81, "Y": 5.44}, "method": "Learned potentials made this structure. NEP89 quenched the two films, and PET-MAD relaxed them, and then, with every mass set to 25 u, melted the middle of the stack at 5000 K, held it at 3200 K for 4.5 ps, cooled it to 1400 K in 9 ps and then to 100 K, and relaxed it. r²SCAN at 500 eV (PAW, Γ point, dipole correction) then relaxed it for up to 12 steps, towards 0.12 eV/Å. Atoms tagged 0 stayed where the potentials put them, and those tagged 2 moved as one body. The undoped stacks' and crystalline oxides' values were calculated beforehand in the DFT code, with the same PAW files. A threshold shift is the vacuum step of a blank, which is the same stack with a layer of HfO₂, less this stack's.", "check_against_measurements": "This method missed its check: for six elements, differences between mean shifts were 0.32 V off, where 0.25 was allowed and predicting no change gives 0.44. That supports a large change's direction, and not its size. The other quantities are unchecked. Measured with Sc alone, in other stacks: −0.05 V for a whole film of its oxide, with fixed charge taken out (Adachi et al., ECS Transactions 11(4), 157, 2007). Measured with Y alone, in other stacks: −0.14 V for 0.1 nm of its oxide, and −0.22 V for 0.7 nm (Zheng et al., IEEE Transactions on Electron Devices, 2022).", "limits": "There is no silicon channel, gate metal or fixed charge, and the layer was put at the interface by hand. The potentials have no explicit long-range electrostatics. PET-MAD's energies favour large dipoles more than r²SCAN's do, so it probably exaggerates differences between layers. The slab's free faces can set its gap. The melt's height is fixed by an assumed volume for each oxide, which the added thickness mostly repeats.", "note": "This is one small glass. Its step scatters from glass to glass by 0.6 to 1.2 V, depending on the layer, so only the mean of many is a prediction. A state's shares are as the DFT code divides it among the atoms, and another division would give other shares.", "zero_of_the_shifts": "The blank only adds HfO₂ to HfO₂, which should shift nothing, yet its vacuum step lies 0.26 ± 0.05 V from that of the stack with no layer, for an unknown cause. So the zero of these shifts is unsure by about that much, and those from the blank were mostly more negative than the measured ones.", "threshold_shift_of_all_cells_V": {"mean": -0.371, "standard_error": 0.071, "cells": 128, "mean_from_the_stack_with_no_layer": -0.106}, "r2SCAN": {"vacuum_step_hafnia_less_silica_eV": -2.083, "slab_gap_eV": 3.622, "highest_filled_state_shares": {"Si": 0.02, "O": 0.95, "Hf": 0.01, "Y": 0.01, "Sc": 0.0}, "lowest_empty_state_shares": {"Si": 0.0, "O": 0.39, "Hf": 0.61, "Y": 0.0, "Sc": 0.0}, "threshold_shift_V": 0.171, "largest_force_left_eV_per_angstrom": 0.222, "dopants": {"Sc": {"effective_coordination_number": 4.68, "oxygen_bond_angstrom": 2.072, "share_of_its_oxygens_on_Si": 0.27, "share_of_its_oxygens_on_Hf": 0.64}, "Y": {"effective_coordination_number": 5.37, "oxygen_bond_angstrom": 2.259, "share_of_its_oxygens_on_Si": 0.61, "share_of_its_oxygens_on_Hf": 0.46}}, "Si_O_Si_bridges": 44, "oxygens_on_one_Si": 11, "O_O_bonds": 0}, "structure_from_the_learned_potentials": {"cell_angstrom": [10.5, 10.5, 29.0], "elements": "Si Si O O O O Si Si O Si Si Si O O Si O O O O O Si Si Si O Si Si O O Si Si O Si O O O O O Si Si O O O O O O O O O O O Si O Si O O O Si O O O Si O O O O O O O O Si Si O O O O O O O O Hf Hf O Hf Hf O O Hf O O Hf Hf O O O Hf O O O O O O O Hf O O Hf Hf Hf Hf O O Hf Hf O O O Hf Hf O O O O O O Hf O O Hf Hf O O O O Hf O O Hf O O O Hf O Hf O Y Y Y Y Sc O O O O O O O O O O Y Y O Sc O", "tags": "01010001011101111101010101100000111011110001101110110101101000011001101012222211222222211221121212121111111222211221222111212212121221111122111111111111111111111111", "positions_angstrom": [[0.085, 1.847, 6.375], [1.01, 8.113, 9.408], [5.733, 1.923, 9.037], [1.692, 4.391, 10.915], [9.48, 2.924, 5.743], [9.494, 8.159, 6.314], [8.336, 3.964, 6.37], [0.844, 0.919, 13.141], [6.788, 7.422, 6.085], [3.265, 4.292, 11.123], [6.829, 1.747, 10.241], [5.316, 1.437, 14.956], [6.843, 3.628, 5.796], [3.32, 7.944, 12.286], [4.441, 7.258, 11.256], [2.188, 4.323, 14.705], [7.359, 9.161, 12.959], [5.418, 2.538, 16.422], [8.656, 5.58, 6.266], [0.659, 7.937, 13.179], [0.212, 9.227, 6.666], [0.412, 3.522, 11.404], [4.4, 2.756, 8.642], [10.246, 4.272, 12.605], [8.275, 7.118, 6.746], [8.676, 7.228, 9.872], [1.411, 8.885, 10.776], [4.267, 8.167, 5.303], [3.259, 9.254, 6.054], [3.869, 7.798, 8.422], [1.657, 8.867, 5.942], [5.261, 3.991, 6.057], [5.794, 7.342, 12.163], [7.809, 6.256, 10.853], [4.726, 4.985, 14.469], [4.216, 2.88, 5.432], [6.096, 8.123, 15.438], [6.656, 0.086, 12.637], [7.492, 7.578, 11.983], [3.764, 3.312, 9.966], [1.594, 2.156, 5.826], [10.28, 0.24, 6.179], [2.362, 7.375, 8.85], [4.666, 7.982, 9.83], [1.108, 1.546, 14.644], [8.092, 7.309, 8.367], [8.286, 1.651, 9.531], [5.846, 2.806, 13.981], [6.857, 2.971, 11.416], [3.715, 9.208, 7.624], [7.157, 2.784, 13.018], [8.305, 8.523, 10.816], [5.203, 6.975, 5.982], [3.983, 5.736, 11.023], [8.313, 3.641, 7.951], [1.996, 10.245, 12.954], [1.798, 8.69, 12.35], [0.012, 2.103, 7.976], [10.303, 7.063, 9.704], [4.516, 6.73, 7.422], [3.172, 1.799, 6.102], [5.078, 5.465, 5.357], [3.427, 1.845, 7.714], [3.595, 3.594, 12.521], [9.981, 3.497, 10.085], [3.462, 0.288, 5.546], [4.916, 3.97, 7.669], [5.327, 0.428, 13.486], [6.443, 0.382, 11.046], [9.313, 2.744, 8.844], [3.633, 3.801, 14.116], [0.502, 9.185, 8.284], [0.569, 9.942, 19.292], [4.394, 4.398, 21.884], [1.918, 2.642, 23.642], [4.727, 6.147, 23.696], [9.977, 2.64, 23.696], [1.918, 6.145, 23.642], [5.87, 2.648, 19.586], [9.288, 6.093, 17.527], [3.284, 9.644, 22.169], [7.167, 9.646, 23.64], [5.872, 7.893, 23.27], [0.62, 4.39, 23.271], [4.394, 0.895, 21.885], [1.867, 7.895, 21.683], [0.62, 7.891, 23.27], [2.783, 6.129, 19.818], [8.841, 0.963, 18.123], [0.623, 0.89, 23.272], [8.535, 9.643, 22.168], [0.122, 4.774, 18.557], [3.668, 6.397, 16.439], [9.647, 0.892, 21.884], [4.46, 2.588, 18.114], [7.117, 7.891, 21.683], [8.572, 9.73, 16.057], [1.918, 9.642, 23.642], [0.216, 7.545, 18.367], [7.168, 6.146, 23.643], [6.888, 0.916, 15.472], [3.024, 9.697, 20.113], [6.778, 4.495, 19.564], [5.906, 0.411, 18.268], [5.718, 6.234, 19.878], [1.681, 8.162, 19.598], [1.832, 4.235, 19.476], [3.283, 6.147, 22.169], [5.87, 0.893, 23.271], [4.726, 9.643, 23.696], [7.165, 2.642, 23.64], [6.361, 9.677, 16.548], [9.714, 9.417, 17.784], [9.978, 6.141, 23.694], [1.867, 4.394, 21.686], [5.664, 8.162, 18.178], [8.534, 2.64, 22.17], [8.534, 6.142, 22.168], [4.724, 2.647, 23.697], [5.321, 4.641, 17.982], [3.172, 2.618, 20.016], [2.74, 1.229, 17.636], [9.644, 4.389, 21.885], [8.342, 2.734, 20.065], [3.284, 2.646, 22.168], [7.117, 0.893, 21.684], [0.672, 2.446, 19.499], [5.869, 4.395, 23.272], [9.57, 2.915, 18.385], [7.114, 4.395, 21.686], [8.292, 6.112, 19.928], [1.867, 0.896, 21.684], [9.645, 7.892, 21.882], [7.101, 7.76, 19.566], [2.852, 8.098, 18.063], [3.653, 2.254, 14.814], [7.248, 0.98, 19.532], [10.193, 2.864, 16.448], [4.396, 7.895, 21.882], [9.977, 9.641, 23.695], [2.01, 0.867, 19.509], [2.742, 3.841, 17.741], [4.333, 6.631, 18.266], [8.049, 9.603, 19.993], [6.411, 4.404, 15.817], [8.983, 1.373, 15.144], [2.534, 10.452, 15.553], [4.485, 7.249, 14.486], [1.804, 7.435, 16.402], [9.961, 0.141, 13.493], [0.805, 1.98, 11.925], [0.083, 6.399, 15.947], [4.658, 0.101, 15.848], [0.675, 9.41, 16.421], [7.775, 1.266, 13.06], [8.056, 4.279, 17.968], [8.13, 3.567, 14.097], [8.291, 7.885, 17.879], [8.118, 5.736, 15.918], [9.33, 8.686, 14.188], [9.543, 5.371, 14.186], [8.348, 6.949, 13.255], [1.72, 3.029, 16.044], [2.767, 8.418, 15.011]]}, "structure_after_r2SCAN": {"cell_angstrom": [10.5, 10.5, 29.0], "elements": "Si Si O O O O Si Si O Si Si Si O O Si O O O O O Si Si Si O Si Si O O Si Si O Si O O O O O Si Si O O O O O O O O O O O Si O Si O O O Si O O O Si O O O O O O O O Si Si O O O O O O O O Hf Hf O Hf Hf O O Hf O O Hf Hf O O O Hf O O O O O O O Hf O O Hf Hf Hf Hf O O Hf Hf O O O Hf Hf O O O O O O Hf O O Hf Hf O O O O Hf O O Hf O O O Hf O Hf O Y Y Y Y Sc O O O O O O O O O O Y Y O Sc O", "tags": "01010001011101111101010101100000111011110001101110110101101000011001101012222211222222211221121212121111111222211221222111212212121221111122111111111111111111111111", "positions_angstrom": [[0.085, 1.847, 6.375], [1.023, 8.122, 9.398], [5.733, 1.923, 9.037], [1.694, 4.521, 11.063], [9.48, 2.924, 5.743], [9.494, 8.159, 6.314], [8.336, 3.964, 6.37], [0.958, 0.958, 12.972], [6.788, 7.422, 6.085], [3.282, 4.336, 11.089], [6.833, 1.77, 10.217], [5.429, 1.501, 14.97], [6.843, 3.628, 5.796], [3.42, 7.971, 12.207], [4.54, 7.27, 11.198], [2.322, 4.382, 14.524], [7.478, 9.238, 12.888], [5.49, 2.663, 16.355], [8.656, 5.58, 6.266], [0.838, 7.929, 13.158], [0.212, 9.227, 6.666], [0.467, 3.49, 11.381], [4.4, 2.756, 8.642], [10.239, 3.951, 12.702], [8.275, 7.118, 6.746], [8.717, 7.236, 9.842], [1.443, 8.91, 10.748], [4.267, 8.167, 5.303], [3.259, 9.254, 6.054], [3.869, 7.798, 8.422], [1.657, 8.867, 5.942], [5.261, 3.991, 6.057], [5.884, 7.399, 12.112], [7.864, 6.286, 10.845], [4.832, 5.049, 14.378], [4.216, 2.88, 5.432], [6.235, 8.184, 15.166], [6.724, 0.139, 12.619], [7.579, 7.65, 11.932], [3.649, 3.354, 9.889], [1.594, 2.156, 5.826], [10.28, 0.24, 6.179], [2.362, 7.375, 8.85], [4.727, 8.003, 9.784], [1.168, 1.638, 14.467], [8.092, 7.309, 8.367], [8.303, 1.657, 9.547], [5.826, 2.839, 13.887], [6.823, 3.041, 11.326], [3.715, 9.208, 7.624], [7.132, 2.895, 12.916], [8.368, 8.564, 10.743], [5.203, 6.975, 5.982], [4.063, 5.752, 10.982], [8.313, 3.641, 7.951], [2.116, 10.284, 12.861], [1.919, 8.721, 12.292], [0.012, 2.103, 7.976], [10.339, 7.05, 9.695], [4.516, 6.73, 7.422], [3.172, 1.799, 6.102], [5.078, 5.465, 5.357], [3.427, 1.845, 7.714], [3.745, 3.583, 12.419], [10.032, 3.525, 10.058], [3.462, 0.288, 5.546], [4.916, 3.97, 7.669], [5.424, 0.418, 13.533], [6.442, 0.424, 11.044], [9.313, 2.744, 8.844], [3.79, 3.818, 14.006], [0.502, 9.185, 8.284], [0.667, 10.244, 19.036], [4.461, 4.685, 21.641], [1.985, 2.929, 23.399], [4.794, 6.434, 23.453], [10.044, 2.927, 23.454], [1.985, 6.432, 23.4], [5.95, 2.749, 19.233], [9.248, 6.384, 17.366], [3.351, 9.931, 21.926], [7.234, 9.933, 23.398], [5.939, 8.18, 23.028], [0.687, 4.676, 23.029], [4.461, 1.182, 21.642], [1.934, 8.182, 21.44], [0.686, 8.178, 23.027], [2.782, 6.394, 19.631], [8.94, 1.215, 17.886], [0.69, 1.177, 23.029], [8.602, 9.93, 21.926], [0.087, 5.055, 18.341], [3.577, 6.515, 16.226], [9.714, 1.179, 21.641], [4.4, 2.991, 17.926], [7.184, 8.178, 21.44], [8.731, 9.906, 15.816], [1.985, 9.93, 23.399], [0.18, 7.826, 18.246], [7.235, 6.433, 23.4], [7.02, 1.072, 15.44], [3.099, 9.993, 19.866], [6.803, 4.751, 19.355], [6.358, -0.126, 18.332], [5.732, 6.49, 19.687], [1.734, 8.453, 19.361], [1.78, 4.53, 19.27], [3.35, 6.434, 21.926], [5.936, 1.18, 23.028], [4.793, 9.93, 23.453], [7.232, 2.93, 23.398], [6.56, 9.657, 16.346], [9.79, 9.666, 17.588], [10.044, 6.428, 23.451], [1.934, 4.681, 21.443], [5.67, 8.1, 17.751], [8.6, 2.928, 21.927], [8.601, 6.428, 21.926], [4.791, 2.934, 23.454], [5.317, 4.86, 17.804], [3.213, 2.936, 19.792], [2.755, 1.579, 17.413], [9.711, 4.676, 21.642], [8.408, 3.012, 19.837], [3.351, 2.933, 21.926], [7.184, 1.18, 21.442], [0.695, 2.723, 19.253], [5.936, 4.682, 23.03], [9.588, 3.184, 18.124], [7.181, 4.682, 21.443], [8.272, 6.433, 19.583], [1.934, 1.183, 21.441], [9.712, 8.179, 21.639], [7.028, 8.139, 19.271], [2.878, 8.314, 17.831], [3.714, 2.295, 14.765], [7.395, 1.145, 19.317], [10.214, 3.135, 16.181], [4.462, 8.182, 21.639], [10.044, 9.928, 23.453], [2.054, 1.154, 19.286], [2.699, 4.206, 17.552], [4.286, 6.753, 18.037], [8.358, 9.84, 19.84], [6.556, 4.494, 15.648], [9.106, 1.507, 14.915], [2.7, 10.618, 15.393], [4.555, 7.314, 14.346], [1.839, 7.658, 16.153], [10.053, 0.212, 13.276], [1.019, 1.954, 11.705], [0.036, 6.753, 15.755], [4.81, 0.202, 15.922], [0.804, 9.633, 16.259], [7.804, 1.391, 12.985], [8.028, 4.487, 17.744], [8.028, 3.784, 13.959], [8.242, 8.219, 17.597], [8.182, 5.906, 15.74], [9.512, 8.743, 14.078], [9.634, 5.429, 14.068], [8.506, 7.034, 13.154], [1.763, 3.138, 15.851], [2.925, 8.609, 14.837]]}, "run_times": ["melt and quench of 2 cells with the learned potential PET-MAD, 64 runs (164 atoms): 2,374 to 6,176 s each on 4 vCPUs (AMD EPYC, Intel Xeon).", "r²SCAN relaxation, 128 runs (164 atoms): 116 to 1,543 s each on 16 vCPUs (AMD EPYC, Intel Xeon).", "HSE06 single point, 4 runs (164 atoms): 417 to 856 s each on 16 vCPUs (AMD EPYC, Intel Xeon)."]}